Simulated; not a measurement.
{"material": "amorphous SiO₂/largely crystalline HfO₂ with an oxide layer of Cs", "family": "dipole layers between amorphous silica and largely crystalline hafnia", "design": {"dopant": "Cs", "codopant": null, "share": 50}, "added_cations_1e14_per_cm2": {"Cs": 7.26}, "method": "Learned potentials made this structure. NEP89 quenched the two films, and PET-MAD relaxed them, and then, with every mass set to 25 u, melted the middle of the stack at 5000 K, held it at 3200 K for 4.5 ps, cooled it to 1400 K in 9 ps and then to 100 K, and relaxed it. r²SCAN at 500 eV (PAW, Γ point, dipole correction) then relaxed it for up to 12 steps, towards 0.12 eV/Å. Atoms tagged 0 stayed where the potentials put them, and those tagged 2 moved as one body. The undoped stacks' and crystalline oxides' values were calculated beforehand in the DFT code, with the same PAW files. A threshold shift is the vacuum step of a blank, which is the same stack with a layer of HfO₂, less this stack's.", "check_against_measurements": "This method missed its check: for six elements, differences between mean shifts were 0.32 V off, where 0.25 was allowed and predicting no change gives 0.44. That supports a large change's direction, and not its size. The other quantities are unchecked. No measured shift was compared for Cs.", "limits": "There is no silicon channel, gate metal or fixed charge, and the layer was put at the interface by hand. The potentials have no explicit long-range electrostatics. PET-MAD's energies favour large dipoles more than r²SCAN's do, so it probably exaggerates differences between layers. The slab's free faces can set its gap. The melt's height is fixed by an assumed volume for each oxide, which the added thickness mostly repeats.", "note": "This is one small glass. Its step scatters from glass to glass by 0.6 to 1.2 V, depending on the layer, so only the mean of many is a prediction. A state's shares are as the DFT code divides it among the atoms, and another division would give other shares.", "zero_of_the_shifts": "The blank only adds HfO₂ to HfO₂, which should shift nothing, yet its vacuum step lies 0.26 ± 0.05 V from that of the stack with no layer, for an unknown cause. So the zero of these shifts is unsure by about that much, and those from the blank were mostly more negative than the measured ones.", "threshold_shift_of_all_cells_V": {"mean": -2.41, "standard_error": 0.131, "cells": 118, "mean_from_the_stack_with_no_layer": -2.133}, "r2SCAN": {"vacuum_step_hafnia_less_silica_eV": 0.882, "slab_gap_eV": 2.907, "highest_filled_state_shares": {"O": 0.95, "Si": 0.0, "Hf": 0.05, "Cs": 0.0}, "lowest_empty_state_shares": {"O": 0.68, "Si": 0.18, "Hf": 0.0, "Cs": 0.14}, "threshold_shift_V": -1.972, "largest_force_left_eV_per_angstrom": 0.112, "dopants": {"Cs": {"effective_coordination_number": 5.26, "oxygen_bond_angstrom": 3.063, "share_of_its_oxygens_on_Si": 0.4, "share_of_its_oxygens_on_Hf": 0.6}}, "Si_O_Si_bridges": 48, "oxygens_on_one_Si": 1, "O_O_bonds": 0}, "structure_from_the_learned_potentials": {"cell_angstrom": [10.5, 10.5, 31.0], "elements": "O O O Si O O Si Si O O O O O O Si O O Si Si O O O Si O O Si Si Si Si O O O Si Si O O O O O O O O O Si O Si O O O O O O Si Si Si O Si O Si O Si O O Si O Si Si O O O O O O O Hf Hf O O O Hf O O O Hf O Hf Hf O O O O Hf O Hf O O Hf O Hf O Hf O O Hf O Hf O O O O O O Hf O O O O Hf Hf Hf O O O O O Hf O Hf O O O Hf Hf Hf O O Hf O Hf O O O O O Cs Cs Cs O O O Cs Cs O Cs Cs Cs", "tags": "010101000100110001111001111100000010100001110011001100111000000011110011212111122111122221111111211112222122122221112211222111121211211221221121111111111111", "positions_angstrom": [[1.491, 1.993, 8.996], [2.272, 4.194, 10.466], [9.067, 2.102, 5.49], [4.596, 9.311, 11.71], [9.126, 8.83, 7.648], [2.507, 7.576, 10.222], [10.117, 4.784, 8.372], [3.852, 3.66, 6.659], [1.049, 8.034, 7.715], [5.027, 8.065, 10.604], [8.272, 7.332, 5.648], [5.706, 0.946, 8.217], [7.363, 2.168, 9.944], [0.348, 10.095, 9.29], [5.2, 6.271, 7.274], [8.322, 10.027, 5.453], [3.523, 3.583, 8.22], [0.721, 0.977, 10.007], [2.194, 4.384, 12.113], [0.538, 4.303, 12.363], [8.729, 8.836, 11.945], [2.605, 4.09, 5.747], [10.39, 8.672, 8.651], [1.687, 0.801, 11.315], [9.237, 6.212, 11.931], [8.463, 2.1, 11.145], [7.541, 9.9, 11.593], [9.737, 4.706, 11.52], [1.323, 4.971, 6.122], [8.034, 4.657, 5.844], [4.728, 7.453, 6.268], [4.507, 6.543, 8.721], [7.152, 0.854, 8.968], [3.943, 8.838, 6.564], [0.773, 7.932, 12.191], [4.949, 4.838, 6.57], [10.01, 4.693, 9.949], [9.481, 3.463, 7.668], [6.614, 1.457, 5.772], [8.233, 0.871, 7.75], [0.058, 4.29, 5.382], [7.359, 10.086, 9.976], [3.779, 2.158, 10.388], [3.9, 7.916, 9.414], [1.112, 4.947, 7.75], [1.286, 8.006, 6.102], [9.888, 1.7, 10.552], [3.834, 10.062, 10.409], [4.82, 10.1, 6.137], [6.773, 6.34, 7.535], [8.559, 3.585, 11.842], [9.979, 7.722, 9.897], [9.26, 3.594, 6.051], [5.319, 1.043, 6.627], [2.72, 3.004, 9.469], [3.435, 8.434, 12.586], [3.326, 0.866, 11.248], [9.29, 6.03, 7.733], [9.034, 8.709, 6.024], [0.013, 8.662, 5.374], [8.076, 6.075, 6.651], [2.578, 8.879, 5.714], [1.52, 6.485, 5.625], [8.101, 0.973, 6.127], [6.172, 9.448, 12.315], [2.328, 7.482, 11.834], [9.812, 7.702, 11.494], [2.549, 5.977, 12.36], [3.565, 8.89, 8.143], [4.25, 2.17, 6.231], [4.134, 0.402, 12.568], [7.968, 0.908, 12.156], [6.805, 5.406, 24.92], [10.378, 5.021, 23.036], [4.093, 5.643, 25.019], [6.453, 3.344, 20.142], [6.71, 7.559, 18.086], [4.806, 2.535, 18.976], [5.402, 0.627, 16.383], [4.21, 1.74, 25.059], [8.117, 0.291, 25.061], [7.454, 4.186, 21.779], [2.06, 3.364, 19.002], [1.223, 10.061, 18.902], [2.477, 8.785, 19.875], [6.875, 7.333, 24.233], [1.311, 3.599, 23.45], [5.172, 7.356, 25.452], [10.391, 3.523, 25.039], [9.866, 3.563, 20.63], [0.244, 10.335, 21.603], [4.584, 0.762, 18.096], [0.97, 8.924, 17.24], [7.54, 5.663, 17.534], [8.187, 1.326, 22.673], [6.431, 4.924, 19.032], [9.468, 9.113, 24.854], [3.17, 9.471, 22.881], [3.226, 2.75, 20.514], [9.003, 4.087, 17.655], [9.438, 1.55, 20.9], [7.934, 8.091, 25.626], [8.22, 6.216, 23.088], [9.083, 5.143, 24.613], [5.6, 1.99, 23.626], [3.89, 9.465, 20.942], [2.624, 2.15, 23.977], [4.803, 5.43, 23.204], [9.05, 6.944, 16.847], [2.239, 5.056, 24.456], [2.888, 0.032, 25.218], [8.392, 9.047, 23.144], [6.295, 3.912, 23.471], [10.203, 5.869, 19.565], [2.998, 0.856, 20.906], [2.684, 0.498, 17.828], [10.166, 6.803, 25.099], [4.083, 8.97, 24.689], [0.103, 7.221, 17.932], [6.738, 8.332, 19.87], [4.54, 3.69, 25.534], [5.401, 0.051, 25.179], [7.928, 3.33, 24.518], [4.961, 3.314, 21.465], [8.164, 7.138, 20.686], [9.203, 5.504, 21.361], [2.173, 3.905, 21.726], [9.294, 1.835, 24.396], [10.488, 1.156, 19.195], [0.115, 0.385, 25.006], [5.121, 7.892, 20.891], [0.18, 4.098, 18.752], [6.737, 0.15, 23.553], [9.574, 8.726, 21.315], [8.017, 9.787, 20.509], [2.786, 7.383, 24.915], [1.597, 0.254, 23.486], [1.087, 5.53, 17.449], [1.203, 6.86, 23.707], [5.708, 8.804, 23.286], [0.216, 1.93, 22.876], [0.246, 7.117, 21.893], [0.745, 8.829, 23.822], [5.31, 10.032, 19.482], [3.31, 6.034, 20.042], [8.328, 0.443, 17.44], [5.658, 4.926, 10.876], [6.612, 5.266, 15.935], [10.24, 8.638, 19.404], [3.06, 3.445, 13.003], [5.735, 2.404, 14.177], [9.821, 4.784, 15.046], [7.763, 1.916, 19.871], [3.735, 4.366, 16.727], [6.188, 8.2, 15.327], [2.187, 10.36, 15.004]]}, "structure_after_r2SCAN": {"cell_angstrom": [10.5, 10.5, 31.0], "elements": "O O O Si O O Si Si O O O O O O Si O O Si Si O O O Si O O Si Si Si Si O O O Si Si O O O O O O O O O Si O Si O O O O O O Si Si Si O Si O Si O Si O O Si O Si Si O O O O O O O Hf Hf O O O Hf O O O Hf O Hf Hf O O O O Hf O Hf O O Hf O Hf O Hf O O Hf O Hf O O O O O O Hf O O O O Hf Hf Hf O O O O O Hf O Hf O O O Hf Hf Hf O O Hf O Hf O O O O O Cs Cs Cs O O O Cs Cs O Cs Cs Cs", "tags": "010101000100110001111001111100000010100001110011001100111000000011110011212111122111122221111111211112222122122221112211222111121211211221221121111111111111", "positions_angstrom": [[1.491, 1.993, 8.996], [2.198, 4.216, 10.425], [9.067, 2.102, 5.49], [4.559, 9.344, 11.732], [9.126, 8.83, 7.648], [2.48, 7.576, 10.198], [10.117, 4.784, 8.372], [3.852, 3.66, 6.659], [1.049, 8.034, 7.715], [4.993, 8.082, 10.61], [8.272, 7.332, 5.648], [5.706, 0.946, 8.217], [7.357, 2.174, 9.92], [0.334, 10.105, 9.27], [5.2, 6.271, 7.274], [8.322, 10.027, 5.453], [3.523, 3.583, 8.22], [0.706, 0.985, 10.006], [2.108, 4.385, 12.079], [0.472, 4.336, 12.375], [8.72, 8.858, 11.929], [2.605, 4.09, 5.747], [10.39, 8.672, 8.651], [1.665, 0.798, 11.306], [9.167, 6.23, 11.891], [8.439, 2.104, 11.137], [7.516, 9.911, 11.598], [9.684, 4.724, 11.514], [1.323, 4.971, 6.122], [8.034, 4.657, 5.844], [4.728, 7.453, 6.268], [4.507, 6.543, 8.721], [7.152, 0.854, 8.968], [3.943, 8.838, 6.564], [0.738, 7.914, 12.171], [4.949, 4.838, 6.57], [9.986, 4.702, 9.942], [9.481, 3.463, 7.668], [6.614, 1.457, 5.772], [8.233, 0.871, 7.75], [0.058, 4.29, 5.382], [7.351, 10.087, 9.969], [3.759, 2.186, 10.41], [3.889, 7.91, 9.421], [1.112, 4.947, 7.75], [1.286, 8.006, 6.102], [9.87, 1.713, 10.538], [3.835, 10.106, 10.41], [4.82, 10.1, 6.137], [6.773, 6.34, 7.535], [8.516, 3.596, 11.816], [9.963, 7.724, 9.882], [9.26, 3.594, 6.051], [5.319, 1.043, 6.627], [2.708, 3.013, 9.478], [3.397, 8.416, 12.561], [3.307, 0.891, 11.28], [9.29, 6.03, 7.733], [9.034, 8.709, 6.024], [0.013, 8.662, 5.374], [8.076, 6.075, 6.651], [2.578, 8.879, 5.714], [1.52, 6.485, 5.625], [8.101, 0.973, 6.127], [6.148, 9.447, 12.297], [2.294, 7.476, 11.813], [9.775, 7.709, 11.48], [2.518, 5.966, 12.327], [3.565, 8.89, 8.143], [4.25, 2.17, 6.231], [4.098, 0.384, 12.592], [7.955, 0.914, 12.147], [5.215, 5.082, 24.863], [8.799, 4.717, 22.964], [2.503, 5.319, 24.963], [5.071, 3.086, 20.05], [5.702, 7.358, 18.078], [3.469, 2.374, 18.836], [4.286, 0.238, 16.53], [2.62, 1.416, 25.003], [6.527, -0.032, 25.005], [5.95, 3.87, 21.749], [0.738, 3.185, 18.899], [0.072, 9.886, 18.996], [1.282, 8.421, 19.804], [5.284, 7.01, 24.177], [-0.279, 3.275, 23.394], [3.581, 7.032, 25.396], [8.801, 3.199, 24.982], [8.374, 3.335, 20.513], [-1.042, 10.071, 21.628], [3.367, 0.504, 18.168], [-0.305, 8.812, 17.269], [6.579, 5.449, 17.514], [6.59, 0.994, 22.6], [5.419, 4.645, 18.966], [7.877, 8.79, 24.798], [1.641, 9.22, 22.785], [1.802, 2.428, 20.381], [7.987, 3.749, 17.337], [7.949, 1.188, 20.84], [6.344, 7.768, 25.57], [6.63, 5.892, 23.032], [7.493, 4.819, 24.557], [4.01, 1.666, 23.57], [2.623, 9.115, 20.942], [1.034, 1.826, 23.921], [3.213, 5.106, 23.148], [7.984, 6.761, 16.648], [0.649, 4.732, 24.4], [1.298, -0.292, 25.162], [6.802, 8.723, 23.088], [4.705, 3.588, 23.415], [8.357, 5.636, 19.306], [1.657, 0.466, 20.483], [1.499, 0.215, 17.752], [8.576, 6.479, 25.043], [2.492, 8.646, 24.632], [-1.146, 7.116, 17.978], [5.52, 8.212, 19.809], [2.95, 3.366, 25.478], [3.811, -0.273, 25.123], [6.338, 3.006, 24.461], [3.493, 3.047, 21.347], [6.802, 7.04, 20.772], [7.609, 5.204, 21.283], [0.615, 3.349, 21.647], [7.704, 1.511, 24.34], [9.22, 0.896, 19.272], [-1.475, 0.062, 24.95], [3.875, 7.582, 20.711], [-1.16, 3.911, 18.757], [5.147, -0.174, 23.497], [8.283, 8.447, 21.37], [6.924, 9.678, 20.411], [1.196, 7.06, 24.858], [0.006, -0.07, 23.429], [-0.065, 5.479, 17.711], [-0.387, 6.537, 23.651], [4.118, 8.48, 23.23], [-1.418, 1.644, 22.813], [-1.117, 6.731, 21.758], [-0.845, 8.506, 23.766], [4.114, 9.879, 19.649], [1.808, 5.737, 20.632], [7.277, 0.253, 17.31], [5.511, 4.999, 11.36], [5.578, 5.128, 15.938], [9.091, 8.421, 19.512], [2.987, 3.402, 12.894], [5.023, 2.443, 14.798], [9.243, 4.761, 15.061], [6.354, 1.674, 19.705], [2.757, 4.762, 17.147], [5.351, 8.043, 15.346], [1.386, 9.894, 15.109]]}, "run_times": ["melt and quench of 2 cells with the learned potential PET-MAD, 64 runs (156 atoms): 2,062 to 5,764 s each on 4 vCPUs (AMD EPYC, Intel Xeon).", "r²SCAN relaxation, 125 runs (156 atoms): 145 to 1,074 s each on 16 vCPUs (AMD EPYC, Intel Xeon).", "HSE06 single point, 4 runs (156 atoms): 440 to 993 s each on 16 vCPUs (AMD EPYC, Intel Xeon)."]}